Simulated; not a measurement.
{"formula": "Sc4AuSiC2", "space_group": "P-6m2", "property": "Bader charges", "method": {"name": "r²SCAN, with Bader's analysis of the density", "program": "our DFT code", "known_error": "In our tests on over 100 crystals, our DFT code's and VASP's mean charges of an element differed by 0.01 e in the median, and by about 0.3 e at most, in perchlorates, where our DFT code's match a calculation with all the electrons."}, "notes": ["A Bader charge is not an oxidation state: in a salt it's usually smaller, and in an alloy it also counts how the atoms share the space.", "Our own script averages the atoms' charges, and gives any maximum of the density on a bond between two like atoms of a non-metal or metalloid to those atoms.", "Electrons between the atoms, as in an electride, count as an atom's unless the density has a maximum there.", "The values leave out spin–orbit coupling."], "caution": "The crystal's structure or ground state is in some doubt; see the notes after the results.", "values": {"mean_charges_e": {"Sc": 1.67, "Au": -1.02, "Si": -1.29, "C": -2.19}, "mean_basin_volumes_Å3": {"Sc": 10.3, "Au": 27.4, "Si": 27.9, "C": 17.7}}, "structure": {"cell": {"a": 3.367, "c": 13.463}, "sites": [["Sc", "2g", 0, 0, 0.3426], ["Sc", "2h", "1/3", "2/3", 0.1616], ["Au", "1a", 0, 0, 0], ["Si", "1d", "1/3", "2/3", 0.5], ["C", "2i", "2/3", "1/3", 0.246]], "relaxed_in": "r²SCAN", "starting_structure": "a calculated one from the Open Quantum Materials Database"}, "ground_state": {"method": "r²SCAN", "program": "our DFT code", "energy_above_hull_meV_per_atom": 72, "magnetic_order": "none", "kind_of_order_is_decided_in_this_method": false}, "notes_on_the_results": {"notes": ["The remaining notes are on the crystal's structure and ground state.", "The magnetic order is undecided, since the lowest states are too close to rank with confidence."]}, "run_times": {"this_property": ["Our DFT code, r²SCAN single point with Bader charges (8 atoms, 900 k-points): 27 s on 4 vCPUs (AMD EPYC)."]}}